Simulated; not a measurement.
{"formula": "Ti2RuZn", "space_group": "P4/mmm", "property": "Bader charges", "method": {"name": "r²SCAN, with Bader's analysis of the density", "program": "our DFT code", "known_error": "In our tests on over 100 crystals, our DFT code's and VASP's mean charges of an element differed by 0.01 e in the median, and by about 0.3 e at most, in perchlorates, where our DFT code's match a calculation with all the electrons."}, "notes": ["A Bader charge is not an oxidation state: in a salt it's usually smaller, and in an alloy it also counts how the atoms share the space.", "Our own script averages the atoms' charges, and gives any maximum of the density on a bond between two like atoms of a non-metal or metalloid to those atoms.", "Electrons between the atoms, as in an electride, count as an atom's unless the density has a maximum there."], "structure": {"cell": {"a": 3.086, "c": 6.224}, "sites": [["Ti", "2g", 0, 0, 0.242], ["Ru", "1c", 0.5, 0.5, 0], ["Zn", "1d", 0.5, 0.5, 0.5]], "relaxed_in": "r²SCAN", "starting_structure": "a calculated one from the Alexandria database"}, "values": {"mean_charges_e": {"Ti": 1.32, "Ru": -1.64, "Zn": -1.0}, "mean_basin_volumes_Å3": {"Ti": 10.3, "Ru": 20.9, "Zn": 17.8}}, "ground_state": {"method": "r²SCAN", "program": "our DFT code", "energy_above_hull_meV_per_atom": 38, "magnetic_order": "none"}, "run_times": {"this_property": ["Our DFT code, r²SCAN single point with Bader charges (4 atoms, 3,388 k-points): 20 s on 4 vCPUs (AMD EPYC)."]}}